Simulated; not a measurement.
{"series": "A free film of HfO2, 6 layers of cations thick, with 8 in each, at its crystal's own lattice, doped with 1 × (2 La for Hf and 1 O vacancy) in the cell", "what_changes": "the phase and its face", "about": "These values are gathered from the members' own records, and the series may have further members that aren't given here. A pair of members is compared in the methods that have both. The methods disagree on it if two put it in opposite orders, each by more than any stated margin, and it's otherwise too close to tell if one is within that margin. Signs are counted likewise. A percentage is null where the mean size is within the margin. Agreement between methods doesn't show that they're right.", "quantities": [{"quantity": "the segregation energy from the middle to the top layer, in eV for each atom of the first-named dopant", "methods_and_checks": ["Single points, in VASP unless another code is named, on r²SCAN+rVV10 structures that the learned potential PET-MAD searched, at 0 K with static nuclei. One-shot HSE06 is HSE06's energy and levels on r²SCAN+rVV10's orbitals, without self-consistency. Each member is in the lowest form that was found to keep its phase and its dopants' depth, and their sites in those needn't be alike. r²SCAN+rVV10's segregation energies, against 4 estimated from annealed surfaces (Y in ZrO2 and Al2O3, Ca in MgO and Mg in Al2O3): 143% off on average (our mark is 50%), and 3 are too large in size; 4 of 4 have the right sign. This missed our marks. Their trends across dopants, and the solution energies, are unchecked. A search with twice the effort, from another seed, found a lower form, by over 0.05 eV a cell, in 3 of 35 of the dopants' depths that keep their phase. The largest gain was 1.05 eV a cell, or 70% of their mean solution energy."], "members": [{"member": "monoclinic (P2₁/c), (-111)", "r²SCAN+rVV10": -1.984, "r²SCAN": -1.955, "PBEsol": -1.811, "LDA": -1.867, "one-shot HSE06": -1.913}, {"member": "polar orthorhombic (Pca2₁), (111), with 2 × (OH⁻ added on the polarisation's positive face and H⁺ added on its negative one)", "note": "Its record lists doubts. Its top is the polarisation's negative face.", "r²SCAN+rVV10": -1.862, "r²SCAN": -1.822, "PBEsol": -1.629, "LDA": -1.671, "one-shot HSE06": -1.803}, {"member": "tetragonal (P4₂/nmc), (101)", "note": "Its record lists doubts.", "r²SCAN+rVV10": -1.906, "r²SCAN": -1.881, "PBEsol": -1.659, "LDA": -1.656, "one-shot HSE06": -1.787}], "agreement": {"margin": 0.03, "all methods": {"on_each_member's_sign": {"agree": 3, "disagree": 0}, "on_each_pair's_order": {"agree": 2, "disagree": 0, "too_close_to_tell": 1}}, "r²SCAN against r²SCAN+rVV10": {"on_each_member's_sign": {"agree": 3, "disagree": 0}, "on_each_pair's_order": {"agree": 3, "disagree": 0}, "mean_difference": 0.0313, "mean_absolute_difference_as_percent_of_the_mean_size": 1.6, "mean_absolute_difference_in_changes_between_members_as_percent_of_their_mean_size": 12.3}, "PBEsol against r²SCAN+rVV10": {"on_each_member's_sign": {"agree": 3, "disagree": 0}, "on_each_pair's_order": {"agree": 2, "disagree": 0, "too_close_to_tell": 1}, "mean_difference": 0.218, "mean_absolute_difference_as_percent_of_the_mean_size": 11.4, "mean_absolute_difference_in_changes_between_members_as_percent_of_their_mean_size": 60.7}, "LDA against r²SCAN+rVV10": {"on_each_member's_sign": {"agree": 3, "disagree": 0}, "on_each_pair's_order": {"agree": 2, "disagree": 0, "too_close_to_tell": 1}, "mean_difference": 0.186, "mean_absolute_difference_as_percent_of_the_mean_size": 9.7, "mean_absolute_difference_in_changes_between_members_as_percent_of_their_mean_size": 109.0}, "one-shot HSE06 against r²SCAN+rVV10": {"on_each_member's_sign": {"agree": 3, "disagree": 0}, "on_each_pair's_order": {"agree": 2, "disagree": 0, "too_close_to_tell": 1}, "mean_difference": 0.083, "mean_absolute_difference_as_percent_of_the_mean_size": 4.3, "mean_absolute_difference_in_changes_between_members_as_percent_of_their_mean_size": 49.2}}}, {"quantity": "the segregation energy from the middle to the second layer, in eV for each atom of the first-named dopant", "methods_and_checks": ["Single points, in VASP unless another code is named, on r²SCAN+rVV10 structures that the learned potential PET-MAD searched, at 0 K with static nuclei. One-shot HSE06 is HSE06's energy and levels on r²SCAN+rVV10's orbitals, without self-consistency. Each member is in the lowest form that was found to keep its phase and its dopants' depth, and their sites in those needn't be alike. r²SCAN+rVV10's segregation energies, against 4 estimated from annealed surfaces (Y in ZrO2 and Al2O3, Ca in MgO and Mg in Al2O3): 143% off on average (our mark is 50%), and 3 are too large in size; 4 of 4 have the right sign. This missed our marks. Their trends across dopants, and the solution energies, are unchecked. A search with twice the effort, from another seed, found a lower form, by over 0.05 eV a cell, in 3 of 35 of the dopants' depths that keep their phase. The largest gain was 1.05 eV a cell, or 70% of their mean solution energy."], "members": [{"member": "monoclinic (P2₁/c), (-111)", "r²SCAN+rVV10": -0.131, "r²SCAN": -0.144, "PBEsol": -0.175, "LDA": -0.213, "one-shot HSE06": -0.175}, {"member": "tetragonal (P4₂/nmc), (101)", "note": "Its record lists doubts.", "r²SCAN+rVV10": -0.643, "r²SCAN": -0.628, "PBEsol": -0.601, "LDA": -0.603, "one-shot HSE06": -0.592}], "agreement": {"margin": 0.03, "all methods": {"on_each_member's_sign": {"agree": 2, "disagree": 0}, "on_each_pair's_order": {"agree": 1, "disagree": 0}}, "r²SCAN against r²SCAN+rVV10": {"on_each_member's_sign": {"agree": 2, "disagree": 0}, "on_each_pair's_order": {"agree": 1, "disagree": 0}, "mean_difference": 0.001, "mean_absolute_difference_as_percent_of_the_mean_size": 3.6, "mean_absolute_difference_in_changes_between_members_as_percent_of_their_mean_size": 5.5}, "PBEsol against r²SCAN+rVV10": {"on_each_member's_sign": {"agree": 2, "disagree": 0}, "on_each_pair's_order": {"agree": 1, "disagree": 0}, "mean_difference": -0.001, "mean_absolute_difference_as_percent_of_the_mean_size": 11.1, "mean_absolute_difference_in_changes_between_members_as_percent_of_their_mean_size": 16.8}, "LDA against r²SCAN+rVV10": {"on_each_member's_sign": {"agree": 2, "disagree": 0}, "on_each_pair's_order": {"agree": 1, "disagree": 0}, "mean_difference": -0.021, "mean_absolute_difference_as_percent_of_the_mean_size": 15.8, "mean_absolute_difference_in_changes_between_members_as_percent_of_their_mean_size": 23.8}, "one-shot HSE06 against r²SCAN+rVV10": {"on_each_member's_sign": {"agree": 2, "disagree": 0}, "on_each_pair's_order": {"agree": 1, "disagree": 0}, "mean_difference": 0.0035, "mean_absolute_difference_as_percent_of_the_mean_size": 12.3, "mean_absolute_difference_in_changes_between_members_as_percent_of_their_mean_size": 18.6}}}, {"quantity": "the segregation energy from the second to the top layer, in eV for each atom of the first-named dopant", "methods_and_checks": ["Single points, in VASP unless another code is named, on r²SCAN+rVV10 structures that the learned potential PET-MAD searched, at 0 K with static nuclei. One-shot HSE06 is HSE06's energy and levels on r²SCAN+rVV10's orbitals, without self-consistency. Each member is in the lowest form that was found to keep its phase and its dopants' depth, and their sites in those needn't be alike. r²SCAN+rVV10's segregation energies, against 4 estimated from annealed surfaces (Y in ZrO2 and Al2O3, Ca in MgO and Mg in Al2O3): 143% off on average (our mark is 50%), and 3 are too large in size; 4 of 4 have the right sign. This missed our marks. Their trends across dopants, and the solution energies, are unchecked. A search with twice the effort, from another seed, found a lower form, by over 0.05 eV a cell, in 3 of 35 of the dopants' depths that keep their phase. The largest gain was 1.05 eV a cell, or 70% of their mean solution energy."], "members": [{"member": "monoclinic (P2₁/c), (-111)", "r²SCAN+rVV10": -1.854, "r²SCAN": -1.811, "PBEsol": -1.636, "LDA": -1.653, "one-shot HSE06": -1.738}, {"member": "tetragonal (P4₂/nmc), (101)", "note": "Its record lists doubts.", "r²SCAN+rVV10": -1.263, "r²SCAN": -1.253, "PBEsol": -1.058, "LDA": -1.053, "one-shot HSE06": -1.194}], "agreement": {"margin": 0.03, "all methods": {"on_each_member's_sign": {"agree": 2, "disagree": 0}, "on_each_pair's_order": {"agree": 1, "disagree": 0}}, "r²SCAN against r²SCAN+rVV10": {"on_each_member's_sign": {"agree": 2, "disagree": 0}, "on_each_pair's_order": {"agree": 1, "disagree": 0}, "mean_difference": 0.0265, "mean_absolute_difference_as_percent_of_the_mean_size": 1.7, "mean_absolute_difference_in_changes_between_members_as_percent_of_their_mean_size": 5.6}, "PBEsol against r²SCAN+rVV10": {"on_each_member's_sign": {"agree": 2, "disagree": 0}, "on_each_pair's_order": {"agree": 1, "disagree": 0}, "mean_difference": 0.212, "mean_absolute_difference_as_percent_of_the_mean_size": 13.6, "mean_absolute_difference_in_changes_between_members_as_percent_of_their_mean_size": 2.2}, "LDA against r²SCAN+rVV10": {"on_each_member's_sign": {"agree": 2, "disagree": 0}, "on_each_pair's_order": {"agree": 1, "disagree": 0}, "mean_difference": 0.206, "mean_absolute_difference_as_percent_of_the_mean_size": 13.2, "mean_absolute_difference_in_changes_between_members_as_percent_of_their_mean_size": 1.5}, "one-shot HSE06 against r²SCAN+rVV10": {"on_each_member's_sign": {"agree": 2, "disagree": 0}, "on_each_pair's_order": {"agree": 1, "disagree": 0}, "mean_difference": 0.0925, "mean_absolute_difference_as_percent_of_the_mean_size": 5.9, "mean_absolute_difference_in_changes_between_members_as_percent_of_their_mean_size": 8.0}}}, {"quantity": "the solution energy in the middle, against the dopants' and the host's own compounds, in eV for each atom of the first-named dopant", "methods_and_checks": ["Single points, in VASP unless another code is named, on r²SCAN+rVV10 structures that the learned potential PET-MAD searched, at 0 K with static nuclei. One-shot HSE06 is HSE06's energy and levels on r²SCAN+rVV10's orbitals, without self-consistency. Each member is in the lowest form that was found to keep its phase and its dopants' depth, and their sites in those needn't be alike. r²SCAN+rVV10's segregation energies, against 4 estimated from annealed surfaces (Y in ZrO2 and Al2O3, Ca in MgO and Mg in Al2O3): 143% off on average (our mark is 50%), and 3 are too large in size; 4 of 4 have the right sign. This missed our marks. Their trends across dopants, and the solution energies, are unchecked. A search with twice the effort, from another seed, found a lower form, by over 0.05 eV a cell, in 3 of 35 of the dopants' depths that keep their phase. The largest gain was 1.05 eV a cell, or 70% of their mean solution energy."], "members": [{"member": "monoclinic (P2₁/c), (-111)", "r²SCAN+rVV10": 1.243, "r²SCAN": 1.249, "PBEsol": 1.098, "LDA": 1.017, "one-shot HSE06": 1.177}, {"member": "polar orthorhombic (Pca2₁), (111), with 2 × (OH⁻ added on the polarisation's positive face and H⁺ added on its negative one)", "note": "Its record lists doubts. Its top is the polarisation's negative face.", "r²SCAN+rVV10": 0.797, "r²SCAN": 0.774, "PBEsol": 0.616, "LDA": 0.548, "one-shot HSE06": 0.694}, {"member": "tetragonal (P4₂/nmc), (101)", "note": "Its record lists doubts.", "r²SCAN+rVV10": 0.21, "r²SCAN": 0.114, "PBEsol": 0.03, "LDA": 0.099, "one-shot HSE06": -0.02}], "agreement": {"margin": 0.03, "all methods": {"on_each_member's_sign": {"agree": 2, "disagree": 0, "too_close_to_tell": 1}, "on_each_pair's_order": {"agree": 3, "disagree": 0}}, "r²SCAN against r²SCAN+rVV10": {"on_each_member's_sign": {"agree": 3, "disagree": 0}, "on_each_pair's_order": {"agree": 3, "disagree": 0}, "mean_difference": -0.0377, "mean_absolute_difference_as_percent_of_the_mean_size": 5.6, "mean_absolute_difference_in_changes_between_members_as_percent_of_their_mean_size": 9.9}, "PBEsol against r²SCAN+rVV10": {"on_each_member's_sign": {"agree": 2, "disagree": 0, "too_close_to_tell": 1}, "on_each_pair's_order": {"agree": 3, "disagree": 0}, "mean_difference": -0.169, "mean_absolute_difference_as_percent_of_the_mean_size": 22.5, "mean_absolute_difference_in_changes_between_members_as_percent_of_their_mean_size": 3.5}, "LDA against r²SCAN+rVV10": {"on_each_member's_sign": {"agree": 3, "disagree": 0}, "on_each_pair's_order": {"agree": 3, "disagree": 0}, "mean_difference": -0.195, "mean_absolute_difference_as_percent_of_the_mean_size": 26.0, "mean_absolute_difference_in_changes_between_members_as_percent_of_their_mean_size": 13.4}, "one-shot HSE06 against r²SCAN+rVV10": {"on_each_member's_sign": {"agree": 2, "disagree": 0, "too_close_to_tell": 1}, "on_each_pair's_order": {"agree": 3, "disagree": 0}, "mean_difference": -0.133, "mean_absolute_difference_as_percent_of_the_mean_size": 17.7, "mean_absolute_difference_in_changes_between_members_as_percent_of_their_mean_size": 15.9}}}, {"quantity": "the solution energy in the top layer, against the dopants' and the host's own compounds, in eV for each atom of the first-named dopant", "methods_and_checks": ["Single points, in VASP unless another code is named, on r²SCAN+rVV10 structures that the learned potential PET-MAD searched, at 0 K with static nuclei. One-shot HSE06 is HSE06's energy and levels on r²SCAN+rVV10's orbitals, without self-consistency. Each member is in the lowest form that was found to keep its phase and its dopants' depth, and their sites in those needn't be alike. r²SCAN+rVV10's segregation energies, against 4 estimated from annealed surfaces (Y in ZrO2 and Al2O3, Ca in MgO and Mg in Al2O3): 143% off on average (our mark is 50%), and 3 are too large in size; 4 of 4 have the right sign. This missed our marks. Their trends across dopants, and the solution energies, are unchecked. A search with twice the effort, from another seed, found a lower form, by over 0.05 eV a cell, in 3 of 35 of the dopants' depths that keep their phase. The largest gain was 1.05 eV a cell, or 70% of their mean solution energy."], "members": [{"member": "monoclinic (P2₁/c), (-111)", "r²SCAN+rVV10": -0.742, "r²SCAN": -0.706, "PBEsol": -0.712, "LDA": -0.85, "one-shot HSE06": -0.736}, {"member": "polar orthorhombic (Pca2₁), (111), with 2 × (OH⁻ added on the polarisation's positive face and H⁺ added on its negative one)", "note": "Its record lists doubts. Its top is the polarisation's negative face.", "r²SCAN+rVV10": -1.065, "r²SCAN": -1.048, "PBEsol": -1.013, "LDA": -1.123, "one-shot HSE06": -1.109}, {"member": "tetragonal (P4₂/nmc), (101)", "note": "Its record lists doubts.", "r²SCAN+rVV10": -1.696, "r²SCAN": -1.767, "PBEsol": -1.629, "LDA": -1.557, "one-shot HSE06": -1.806}], "agreement": {"margin": 0.03, "all methods": {"on_each_member's_sign": {"agree": 3, "disagree": 0}, "on_each_pair's_order": {"agree": 3, "disagree": 0}}, "r²SCAN against r²SCAN+rVV10": {"on_each_member's_sign": {"agree": 3, "disagree": 0}, "on_each_pair's_order": {"agree": 3, "disagree": 0}, "mean_difference": -0.006, "mean_absolute_difference_as_percent_of_the_mean_size": 3.5, "mean_absolute_difference_in_changes_between_members_as_percent_of_their_mean_size": 11.2}, "PBEsol against r²SCAN+rVV10": {"on_each_member's_sign": {"agree": 3, "disagree": 0}, "on_each_pair's_order": {"agree": 3, "disagree": 0}, "mean_difference": 0.0497, "mean_absolute_difference_as_percent_of_the_mean_size": 4.3, "mean_absolute_difference_in_changes_between_members_as_percent_of_their_mean_size": 3.9}, "LDA against r²SCAN+rVV10": {"on_each_member's_sign": {"agree": 3, "disagree": 0}, "on_each_pair's_order": {"agree": 3, "disagree": 0}, "mean_difference": -0.009, "mean_absolute_difference_as_percent_of_the_mean_size": 8.7, "mean_absolute_difference_in_changes_between_members_as_percent_of_their_mean_size": 25.9}, "one-shot HSE06 against r²SCAN+rVV10": {"on_each_member's_sign": {"agree": 3, "disagree": 0}, "on_each_pair's_order": {"agree": 3, "disagree": 0}, "mean_difference": -0.0493, "mean_absolute_difference_as_percent_of_the_mean_size": 4.6, "mean_absolute_difference_in_changes_between_members_as_percent_of_their_mean_size": 12.2}}}, {"quantity": "the change in the top's vacuum level over the bottom's, with the dopants in the top layer, in eV", "methods_and_checks": [{"for": ["monoclinic (P2₁/c), (-111)", "tetragonal (P4₂/nmc), (101)"], "about": "Single points, in VASP unless another code is named, on r²SCAN+rVV10 structures that the learned potential PET-MAD searched, at 0 K with static nuclei. One-shot HSE06 is HSE06's energy and levels on r²SCAN+rVV10's orbitals, without self-consistency. Each member is in the lowest form that was found to keep its phase and its dopants' depth, and their sites in those needn't be alike. It hasn't been checked against measurements. A search with twice the effort, from another seed, found a lower form, by over 0.05 eV a cell, in 3 of 35 of the dopants' depths that keep their phase. The largest gain was 1.05 eV a cell, or 70% of their mean solution energy. A doped film often has several nearly tied forms, and which is lowest can change the vacuum's step by 1 eV, or as much as its whole size."}, {"for": ["polar orthorhombic (Pca2₁), (111), with 2 × (OH⁻ added on the polarisation's positive face and H⁺ added on its negative one)"], "about": "Single points, in VASP unless another code is named, on r²SCAN+rVV10 structures that the learned potential PET-MAD searched, at 0 K with static nuclei. One-shot HSE06 is HSE06's energy and levels on r²SCAN+rVV10's orbitals, without self-consistency. Each member is in the lowest form that was found to keep its phase and its dopants' depth, and their sites in those needn't be alike. It hasn't been checked against measurements. A search with twice the effort, from another seed, found a lower form, by over 0.05 eV a cell, in 3 of 35 of the dopants' depths that keep their phase. The largest gain was 1.05 eV a cell, or 70% of their mean solution energy. With hydrogen on the faces, the levels depend on which of several nearly tied arrangements is lowest. In 33 of our first 94 watered films with several forms, those within 0.1 eV of each other differed by over 0.5 eV in the vacuum's step, and by up to 1.9 eV, or 30% of an ionisation energy. A doped film often has several nearly tied forms, and which is lowest can change the vacuum's step by 1 eV, or as much as its whole size."}], "members": [{"member": "monoclinic (P2₁/c), (-111)", "r²SCAN+rVV10": -0.85, "r²SCAN": -0.85, "PBEsol": -0.82, "LDA": -0.83}, {"member": "polar orthorhombic (Pca2₁), (111), with 2 × (OH⁻ added on the polarisation's positive face and H⁺ added on its negative one)", "note": "Its record lists doubts. Its top is the polarisation's negative face.", "r²SCAN+rVV10": -0.6, "r²SCAN": -0.6, "PBEsol": -0.57, "LDA": -0.59}, {"member": "tetragonal (P4₂/nmc), (101)", "note": "Its record lists doubts.", "r²SCAN+rVV10": -0.62, "r²SCAN": -0.62, "PBEsol": -0.59, "LDA": -0.6}], "agreement": {"margin": 0.05, "all methods": {"on_each_member's_sign": {"agree": 3, "disagree": 0}, "on_each_pair's_order": {"agree": 2, "disagree": 0, "too_close_to_tell": 1}}, "r²SCAN against r²SCAN+rVV10": {"on_each_member's_sign": {"agree": 3, "disagree": 0}, "on_each_pair's_order": {"agree": 2, "disagree": 0, "too_close_to_tell": 1}, "mean_difference": 0.0, "mean_absolute_difference_as_percent_of_the_mean_size": 0.0, "mean_absolute_difference_in_changes_between_members_as_percent_of_their_mean_size": 0.0}, "PBEsol against r²SCAN+rVV10": {"on_each_member's_sign": {"agree": 3, "disagree": 0}, "on_each_pair's_order": {"agree": 2, "disagree": 0, "too_close_to_tell": 1}, "mean_difference": 0.03, "mean_absolute_difference_as_percent_of_the_mean_size": 4.3, "mean_absolute_difference_in_changes_between_members_as_percent_of_their_mean_size": 0.0}, "LDA against r²SCAN+rVV10": {"on_each_member's_sign": {"agree": 3, "disagree": 0}, "on_each_pair's_order": {"agree": 2, "disagree": 0, "too_close_to_tell": 1}, "mean_difference": 0.0167, "mean_absolute_difference_as_percent_of_the_mean_size": 2.4, "mean_absolute_difference_in_changes_between_members_as_percent_of_their_mean_size": 4.0}}}]}